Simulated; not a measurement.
{"formula": "ZnAl10O16", "space_group": "R3m", "property": "point defect", "of": {"defect": "interstitial Zn"}, "method": {"name": "r²SCAN supercell at one k-point, searched from several starting structures in PBEsol, corrected for its size, and set against HSE06's band edges", "program": "VASP 6.6.1, with our DFT code for the band edges and the permittivity, and pydefect 0.10.1 for the correction"}, "notes": ["Charges from +2 to 0 were calculated, in a supercell of 81 atoms whose images lie 9.6 Å apart. There, at one mean-value k-point, away from Γ, VASP relaxed seven defect structures with PBEsol, and then, with r²SCAN, the best at each charge that the defect held. A relaxation stops, often at its first step in the second functional, once it is predicted to gain under 4 meV more in the first or 8 meV in the second, and that gain is counted. One that runs out of steps may have up to 50 meV left. The size correction (after Kumagai and Oba) uses a static permittivity of 8.4 to 8.6 by axis.", "But for a few atoms, the crystal's cell is nearly 2 copies of a smaller one. The smaller cell's bands and phonon branches are folded into this one's zone, so a gap may be direct, or a state or mode lie at Γ, only by that folding.", "Only its likeliest places were calculated, so a lower one may have been missed. Only the nearest neighbours are listed, so longer bonds may be left out. HSE06 often makes so wide a gap too narrow, by a few tenths of an eV or, in the widest, by over 2 eV, so levels may lie further from one edge or both than is given, and one just inside the true gap may be missed. The edges' error also passes into the formation energies of charged states, and of those with a shallow or localised carrier.", "The remaining notes are on the crystal's structure and ground state.", "The gap in r²SCAN is typically 20 to 30% too narrow, by our tests."], "caution": "Some of these results are doubtful; see the notes after them.", "values": {"host_band_gap_eV": 6.41, "stable_charges": [2, 0], "further_charges_may_be_stable": true, "transition_levels": [{"charges": "+2/0", "above_valence_band_eV": 6.14, "below_conduction_band_eV": 0.26}], "formation_energy_with_fermi_level_at_valence_band_top_eV": {"+2": -6.37, "0": 5.91}, "formation_energy_with_fermi_level_in_mid_gap_eV": 0.03, "growth_for_these_energies": {"favours_the_defect": "most", "chemical_potentials_from_elements_at_0_K_eV": {"Zn": 0.0}, "in_equilibrium_with": ["the phases into which the crystal would decompose, in its place", "elemental Zn"]}, "opposite_growth": {"chemical_potentials_from_elements_at_0_K_eV": {"Zn": -2.64}, "in_equilibrium_with": ["the phases into which the crystal would decompose, in its place", "O₂ gas at 1000 K and 1 bar", "solid Al₂O₃ from the Materials Project", "solid ZnAl₂O₄ from the Materials Project"], "adds_to_formation_energy_eV": 2.64}}, "structure": {"cell": {"a": 5.656, "c": 27.116}, "sites": [["Zn", "3a", 0, 0, 0.0002], ["Al", "3a", 0, 0, 0.1185], ["Al", "3a", 0, 0, 0.3118], ["Al", "3a", 0, 0, 0.5001], ["Al", "3a", 0, 0, 0.6213], ["Al", "9b", 0.1615, 0.8385, 0.8895], ["Al", "9b", 0.1686, 0.8314, 0.3968], ["O", "3a", 0, 0, 0.1874], ["O", "3a", 0, 0, 0.4344], ["O", "3a", 0, 0, 0.6878], ["O", "3a", 0, 0, 0.9273], ["O", "9b", 0.1542, 0.8458, 0.2676], ["O", "9b", 0.165, 0.835, 0.7629], ["O", "9b", 0.166, 0.834, 0.5237], ["O", "9b", 0.1875, 0.8125, 0.0217]], "relaxed_in": "r²SCAN", "starting_structure": "a calculated one from the Materials Project"}, "ground_state": {"method": "r²SCAN", "program": "our DFT code", "energy_above_hull_meV_per_atom": 29, "magnetic_order": "none"}, "notes_on_the_results": {"notes": ["Aligned by the mean electrostatic potential, HSE06's valence-band top lies 0.93 eV below r²SCAN's, and its conduction-band bottom 0.15 eV above r²SCAN's, whose gap is 5.33 eV with the supercell's settings. Unless it is said below, a deep level stays put while those edges move, so its depth changes by that edge's shift.", "The level (+2/0) takes more than one electron at once, but there the charge +1 lies 0.03 eV higher with its electron self-trapped (and its self-interaction taken out), so near that a negative U isn't shown.", "At a charge of +2, it has 6 O at 2.03 Å. At a charge of 0, it has 5 O at 2.08 to 2.50 Å, and one O atom has moved 1.0 Å away from it.", "These energies put the crystal 29 meV per atom above its competing phases of other formulas, which is within the functional's error, so it is taken as level with them, which narrows the chemical potentials' range or fixes them.", "The following capture's numbers are only for information, and aren't settled, since one of its two states is never stable. At a charge of +1 the defect can capture a hole from the valence-band top, which frees 6.17 eV. The atoms then move, by 1.6 amu^½ Å in mass-weighted distance, and give 1.44 eV to phonons, so the emission peaks at 4.73 eV. Of that relaxation, 0.47 eV is the correction for the cell's size, mostly for the ions' polarisation beyond it. The motion and its forces are only those within the cell. By the forces that set off that motion, the phonons' mean energy is 70 meV, and so the Huang–Rhys factor is 21. That makes the band 0.75 eV wide at half its height in the cold, and 0.80 eV at 300 K. The two states' parabolas cross 3.9 eV up, which is the classical barrier to capture without light. Any error in HSE06's gap passes into these energies. This capture is at the level (+2/+1), 6.17 eV above the valence-band top and 0.24 eV below the conduction-band bottom. That isn't among the levels above, since the state at a charge of +1 misses being stable by 0.03 eV where it comes nearest. In that state the electron traps itself. 33% of its orbital is on one Zn, with 22% in all on three O nearby. The Zn's 6 bonds to O, of 2.03 Å, lengthen by between 0.07 and 0.18 Å.", "No run was made at a negative charge, since the search stops where PBEsol shows no level of the defect's own for more electrons, so such a state isn't ruled out.", "With the Fermi level at the valence-band top, the formation energy is −0.20 eV at a charge of +1. By these runs that charge is never stable.", "O₂ is taken as no richer than at 1000 K and 1 bar, and all else is at 0 K. With the Fermi level less than 3.19 eV above the valence-band top its energy is below zero, so it would form until it had pushed the Fermi level back."], "on_the_method": {"known_error": "This sort of defect wasn't checked systematically, but donors' levels deeper than 0.1 eV were 0.4 eV from measured ones on average, and anion vacancies' 0.6 eV; formation energies were 0.5 eV off for Schottky and Frenkel pairs, nearly all in halides, and a like calculation of neutral oxygen vacancies was 0.8 eV off."}}, "run_times": {"this_property": ["Our DFT code, r²SCAN single point (27 atoms, 32 k-points): 10 s on 4 vCPUs (Intel Xeon Platinum 8488C).", "Our DFT code, HSE06 single point with band energies (27 atoms, 25 k-points, bands at 1 k-point): 41 s on 16 vCPUs (AMD EPYC).", "Our DFT code, r²SCAN single point with band energies (27 atoms, 108 k-points, bands at 4 k-points): 18 s on 4 vCPUs (AMD EPYC).", "Our DFT code, r²SCAN DFPT Γ-point phonons, permittivity and Born charges with their ground state (27 atoms, 32 k-points, further k-points of its own for the field's response): 43 s on 16 vCPUs (AMD EPYC).", "pydefect, finite-size charge corrections, 9 runs: 2 to 4 s each on 4 vCPUs (AMD EPYC), summing to 24 s.", "Its runs, timed or not, include those on the perfect crystal, and any on an element, but not those behind its hull of competing phases."]}}